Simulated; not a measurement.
{"pair": "Sc–Tc", "atomic_numbers": [21, 43], "series": ["Short-range repulsion between Sc and another atom", "Short-range repulsion between Tc and another atom"], "about": "The energy of two neutral atoms as they're pushed together, over that of the separate atoms in the same method. It sets how an ion scatters and slows in plasma etching, sputtering and implantation. Each value is that of the lowest electronic state found with the nuclei at rest. A real collision can be too fast to stay in that state, and can eject electrons, and in a solid the neighbours change the last few eV.", "method": "All-electron calculations in PySCF, spin-unrestricted, with scalar relativity (spin-free X2C), Gaussian nuclei, density fitting and no spin–orbit coupling. The basis is Dyall's uncontracted all-electron triple-zeta one, to which we added even-tempered diffuse functions, and d and f functions in its gaps. It has no counterpoise correction. Of the functionals, r²SCAN is the main one, and only ωB97M-V has a term for dispersion.", "search": "At each distance r²SCAN searched the spins and the numbers of filled σ, π, δ and φ orbitals, in the like double-zeta basis, with real orbitals and the symmetry C2v. It moved one electron at a time, tried the neighbouring distances' configurations and orbitals, and tried opposite spins on the two atoms. The other methods ranked up to twelve of its configurations within 2 eV of its lowest, in that basis. Its own lowest few and each of theirs were then run in the triple-zeta basis, where each method gives its lowest. They all start from r²SCAN's orbitals, so they can miss a state that it puts higher or lacks, as where Hartree–Fock would part the two spins further, or slide into another of the same symmetry. No solution's stability was tested, so one may be a saddle point, and too high. For each free atom, up to eight within 2 eV were run in every method. A d-block atom was also run from every high-spin filling of its s and d orbitals, and of their hybrids. Under about 100 eV, Hartree–Fock then made a like search of its own for the pair, and gives the lower of its two results. MP2 and CCSD(T) weren't run on that search's states. Since r²SCAN doesn't keep Tc's d⁵s², every method, with MP2 and CCSD(T), was also run under about 15 eV from the free atoms' Hartree–Fock orbitals, with Tc in that state and any spins opposed, and gives its lowest result.", "correlated_methods": "CCSD(T) is unrestricted MP2 in the triple-zeta basis, plus the difference between CCSD(T) and MP2 in the double-zeta one, without its highest empty orbitals. For the pair it's the lowest over the configurations that are lowest in r²SCAN, ωB97M-V or MP2. A run with an amplitude over 0.6 has broken down, and isn't counted, for the pair or for an atom. CCSD(T) also needs the same Hartree–Fock determinant in both bases. So under 100 eV it isn't given where a jump in the difference between their MP2 correlation energies suggests otherwise, as at about 0.2% of points. MP2 and CCSD(T) correlate the outer 36 of the 64 electrons, and are given only at distances where a gap still lies between those and the rest. In MP2 tests of four heavy pairs that freeze shallow shells, that raised the repulsion by up to 4% at 20 to 110 eV, and by up to 16% at a few eV.", "formulas": "ZBL, Kr–C and Molière aren't calculations of this pair. They're the general screened Coulomb formulas that simulators of sputtering and implantation use, with the last two on Firsov's screening length, as in SDTrimSP's manual (Mutzke et al., report IPP 2019-02).", "numerical_checks": "A sample of 89 pairs was searched again, about twice as widely. Atoms with open d shells are the hardest to search, and there is one such atom in 39 of those pairs, and two in 14. Of the sample's 1845 distances, the second search was over 0.05 eV lower at 5 (at worst by 0.08 eV, for Mg–La at 2.2 Å, or 4% of its energy of 2.11 eV), and the first at 4 (at worst by 0.12 eV, for Br–Zr at 2 Å, or 7.1% of its energy of -1.67 eV). At 24 test geometries of 12 pairs, a much finer grid, exact integrals on the same density, and dropping fewer nearly dependent functions each moved r²SCAN's repulsion by at most 0.004 eV, and at most 0.7%.", "lab_check": "This sort of pair hasn't been checked against measurements, which we have only for pairs of noble gases. Pairs of noble gases missed our check against 26 curves of 14 pairs, which were fitted to the scattering of fast beams between 1954 and 1974, and mostly come from one review (Leonas, Sov. Phys. Usp. 15, 266 (1973)). At the middles of those curves, from 0.4 to 78 eV, r²SCAN's closest approach is off by a mean 5.4% (the mark was 5%, the signed mean is +3.7% and the worst 13%), CCSD(T)'s by 5.4% and the ZBL formula's by 9.7%. In its changes between pairs, of a mean 0.61 Å, r²SCAN is off by 21% (the mark was a third), with the right sign in 219 of the 222 over 0.1 Å.", "doubts": ["Some of these results are doubtful; see the notes after them."], "free_atoms_in_r²SCAN": {"Sc": {"spin": 1, "highest_filled_level_eV": -3.69}, "Tc": {"spin": 5, "highest_filled_level_eV": -3.62}}, "energies_eV": [{"distance_Å": 0.25, "r²SCAN": 9419.5, "LDA": 9397.0, "PBE0": 9414.8, "ωB97M-V": 9420.2, "Hartree–Fock": 9432.3, "ZBL": 9508.8, "Kr–C": 9369.6, "Molière": 9365.0}, {"distance_Å": 0.3, "r²SCAN": 6270.7, "LDA": 6250.5, "PBE0": 6267.2, "ωB97M-V": 6271.8, "Hartree–Fock": 6285.8, "ZBL": 6171.3, "Kr–C": 6124.2, "Molière": 6335.1}, {"distance_Å": 0.35, "r²SCAN": 4245.1, "LDA": 4229.8, "PBE0": 4242.5, "ωB97M-V": 4246.0, "Hartree–Fock": 4255.9, "ZBL": 4180.2, "Kr–C": 4168.2, "Molière": 4485.0}, {"distance_Å": 0.4, "r²SCAN": 2944.4, "LDA": 2931.8, "PBE0": 2942.8, "ωB97M-V": 2945.2, "Hartree–Fock": 2954.0, "MP2": 2947.0, "CCSD(T)": 2948.7, "ZBL": 2927.7, "Kr–C": 2925.9, "Molière": 3278.9}, {"distance_Å": 0.45, "r²SCAN": 2114.8, "LDA": 2103.7, "PBE0": 2113.5, "ωB97M-V": 2115.2, "Hartree–Fock": 2124.0, "MP2": 2115.5, "CCSD(T)": 2117.7, "ZBL": 2106.4, "Kr–C": 2105.3, "Molière": 2453.2}, {"distance_Å": 0.5, "r²SCAN": 1556.4, "LDA": 1546.3, "PBE0": 1555.3, "ωB97M-V": 1556.9, "Hartree–Fock": 1565.5, "MP2": 1556.7, "CCSD(T)": 1559.0, "ZBL": 1549.2, "Kr–C": 1546.3, "Molière": 1867.3}, {"distance_Å": 0.6, "r²SCAN": 889.3, "LDA": 881.3, "PBE0": 888.6, "ωB97M-V": 890.1, "Hartree–Fock": 897.9, "MP2": 890.1, "CCSD(T)": 892.0, "ZBL": 882.5, "Kr–C": 876.5, "Molière": 1121.6}, {"distance_Å": 0.7, "r²SCAN": 522.4, "LDA": 515.9, "PBE0": 522.2, "ωB97M-V": 523.4, "Hartree–Fock": 531.5, "MP2": 522.7, "CCSD(T)": 524.7, "ZBL": 529.7, "Kr–C": 523.3, "Molière": 696.4}, {"distance_Å": 0.8, "r²SCAN": 300.1, "LDA": 294.7, "PBE0": 300.0, "ωB97M-V": 301.1, "Hartree–Fock": 308.9, "MP2": 299.2, "CCSD(T)": 302.0, "ZBL": 330.4, "Kr–C": 324.8, "Molière": 442.2}, {"distance_Å": 0.9, "r²SCAN": 174.3, "LDA": 169.7, "PBE0": 174.4, "ωB97M-V": 175.4, "Hartree–Fock": 183.5, "MP2": 172.8, "CCSD(T)": 176.2, "ZBL": 212.4, "Kr–C": 207.6, "Molière": 285.5}, {"distance_Å": 1.0, "r²SCAN": 103.1, "LDA": 99.06, "PBE0": 103.3, "ωB97M-V": 104.2, "Hartree–Fock": 112.2, "MP2": 101.7, "CCSD(T)": 105.0, "ZBL": 140.0, "Kr–C": 135.7, "Molière": 186.6}, {"distance_Å": 1.1, "r²SCAN": 61.18, "LDA": 57.52, "PBE0": 61.39, "ωB97M-V": 62.26, "Hartree–Fock": 70.23, "MP2": 59.83, "CCSD(T)": 63.03, "ZBL": 94.15, "Kr–C": 90.27, "Molière": 123.3}, {"distance_Å": 1.2, "r²SCAN": 35.55, "LDA": 32.09, "PBE0": 35.78, "ωB97M-V": 36.6, "Hartree–Fock": 44.56, "MP2": 34.01, "CCSD(T)": 37.28, "ZBL": 64.52, "Kr–C": 60.85, "Molière": 82.11}, {"distance_Å": 1.3, "r²SCAN": 19.54, "LDA": 16.22, "PBE0": 19.77, "ωB97M-V": 20.53, "Hartree–Fock": 28.45, "MP2": 17.72, "CCSD(T)": 21.08, "ZBL": 44.95, "Kr–C": 41.45, "Molière": 55.07}, {"distance_Å": 1.4, "r²SCAN": 9.624, "LDA": 6.43, "PBE0": 9.901, "ωB97M-V": 10.59, "Hartree–Fock": 18.35, "MP2": 7.561, "CCSD(T)": 10.99, "ZBL": 31.8, "Kr–C": 28.47, "Molière": 37.15}, {"distance_Å": 1.5, "r²SCAN": 3.741, "LDA": 0.666, "PBE0": 4.081, "ωB97M-V": 4.717, "Hartree–Fock": 11.92, "MP2": 1.485, "CCSD(T)": 4.963, "ZBL": 22.81, "Kr–C": 19.69, "Molière": 25.2}, {"distance_Å": 1.6, "r²SCAN": 0.472, "LDA": -2.452, "PBE0": 0.927, "ωB97M-V": 1.531, "Hartree–Fock": 8.102, "MP2": -1.836, "CCSD(T)": 1.624, "ZBL": 16.57, "Kr–C": 13.7, "Molière": 17.16}, {"distance_Å": 1.8, "r²SCAN": -2.441, "LDA": -4.844, "PBE0": -1.869, "ωB97M-V": -1.083, "Hartree–Fock": 4.206, "MP2": -2.872, "CCSD(T)": -1.137, "ZBL": 9.057, "Kr–C": 6.717, "Molière": 8.054}, {"distance_Å": 2.0, "r²SCAN": -3.115, "LDA": -5.337, "PBE0": -2.708, "ωB97M-V": -1.959, "Hartree–Fock": 2.605, "MP2": -3.102, "CCSD(T)": -1.971, "ZBL": 5.147, "Kr–C": 3.34, "Molière": 3.827}], "closest_approach": {"about": "The turning point of a head-on collision with that energy in the centre-of-mass frame, by interpolating each method's energies.", "values": [{"energy_eV": 1, "distance_Å": {"r²SCAN": 1.579, "LDA": 1.492, "PBE0": 1.597, "ωB97M-V": 1.626, "MP2": 1.511, "CCSD(T)": 1.629, "ZBL": 2.645, "Kr–C": 2.352, "Molière": 2.367}, "formulas'_errors_in_%_of_r²SCAN's_distance": {"ZBL": 67.5, "Kr–C": 49.0, "Molière": 49.9}, "of_the_methods_but_Hartree–Fock": {"spread_in_%_of_r²SCAN's_distance": 8.7, "against_ZBL": "all stop the atoms closer together"}}, {"energy_eV": 3, "distance_Å": {"r²SCAN": 1.518, "LDA": 1.452, "PBE0": 1.528, "ωB97M-V": 1.546, "Hartree–Fock": 1.934, "MP2": 1.469, "CCSD(T)": 1.551, "ZBL": 2.202, "Kr–C": 2.031, "Molière": 2.066}, "formulas'_errors_in_%_of_r²SCAN's_distance": {"ZBL": 45.1, "Kr–C": 33.8, "Molière": 36.1}, "of_the_methods_but_Hartree–Fock": {"spread_in_%_of_r²SCAN's_distance": 6.5, "against_ZBL": "all stop the atoms closer together"}}, {"energy_eV": 10, "distance_Å": {"r²SCAN": 1.395, "LDA": 1.357, "PBE0": 1.399, "ωB97M-V": 1.408, "Hartree–Fock": 1.544, "MP2": 1.371, "CCSD(T)": 1.413, "ZBL": 1.766, "Kr–C": 1.688, "Molière": 1.742}, "formulas'_errors_in_%_of_r²SCAN's_distance": {"ZBL": 26.6, "Kr–C": 21.0, "Molière": 24.9}, "of_the_methods_but_Hartree–Fock": {"spread_in_%_of_r²SCAN's_distance": 4.0, "against_ZBL": "all stop the atoms closer together"}}, {"energy_eV": 30, "distance_Å": {"r²SCAN": 1.23, "LDA": 1.211, "PBE0": 1.231, "ωB97M-V": 1.236, "Hartree–Fock": 1.288, "MP2": 1.221, "CCSD(T)": 1.239, "ZBL": 1.417, "Kr–C": 1.386, "Molière": 1.455}, "formulas'_errors_in_%_of_r²SCAN's_distance": {"ZBL": 15.3, "Kr–C": 12.7, "Molière": 18.3}, "of_the_methods_but_Hartree–Fock": {"spread_in_%_of_r²SCAN's_distance": 2.3, "against_ZBL": "all stop the atoms closer together"}}, {"energy_eV": 100, "distance_Å": {"r²SCAN": 1.006, "LDA": 0.998, "PBE0": 1.006, "ωB97M-V": 1.008, "Hartree–Fock": 1.024, "MP2": 1.003, "CCSD(T)": 1.009, "ZBL": 1.084, "Kr–C": 1.075, "Molière": 1.151}, "formulas'_errors_in_%_of_r²SCAN's_distance": {"ZBL": 7.8, "Kr–C": 6.8, "Molière": 14.5}, "of_the_methods_but_Hartree–Fock": {"spread_in_%_of_r²SCAN's_distance": 1.1, "against_ZBL": "all stop the atoms closer together"}}, {"energy_eV": 300, "distance_Å": {"r²SCAN": 0.8, "LDA": 0.797, "PBE0": 0.8, "ωB97M-V": 0.801, "Hartree–Fock": 0.806, "MP2": 0.8, "CCSD(T)": 0.801, "ZBL": 0.821, "Kr–C": 0.817, "Molière": 0.888}, "formulas'_errors_in_%_of_r²SCAN's_distance": {"ZBL": 2.7, "Kr–C": 2.2, "Molière": 11.1}, "of_the_methods_but_Hartree–Fock": {"spread_in_%_of_r²SCAN's_distance": 0.6, "against_ZBL": "all stop the atoms closer together"}}, {"energy_eV": 1000, "distance_Å": {"r²SCAN": 0.578, "LDA": 0.577, "PBE0": 0.578, "ωB97M-V": 0.579, "Hartree–Fock": 0.58, "MP2": 0.579, "CCSD(T)": 0.579, "ZBL": 0.577, "Kr–C": 0.576, "Molière": 0.624}, "formulas'_errors_in_%_of_r²SCAN's_distance": {"ZBL": -0.3, "Kr–C": -0.4, "Molière": 7.8}, "of_the_methods_but_Hartree–Fock": {"spread_in_%_of_r²SCAN's_distance": 0.4, "against_ZBL": "all stop the atoms farther apart"}}, {"energy_eV": 3000, "distance_Å": {"r²SCAN": 0.3973, "LDA": 0.3967, "PBE0": 0.3972, "ωB97M-V": 0.3974, "Hartree–Fock": 0.3978, "ZBL": 0.3964, "Kr–C": 0.3963, "Molière": 0.415}, "formulas'_errors_in_%_of_r²SCAN's_distance": {"ZBL": -0.2, "Kr–C": -0.2, "Molière": 4.4}, "of_the_methods_but_Hartree–Fock": {"spread_in_%_of_r²SCAN's_distance": 0.2, "against_ZBL": "all stop the atoms farther apart"}}]}, "momentum_transfer_cross_section": {"about": "The classical scattering integral of 1 − cos θ over the impact area, at that energy in the centre-of-mass frame, by our own quadrature. A calculated curve counts only where it's positive, so the pair's attraction is left out. The nuclear stopping is the energy that the moving atom loses to one at rest, integrated over the impact area, and so is that area times half its loss in a head-on collision. It's for the elements' mean masses, and leaves out electronic stopping.", "values": [{"energy_eV": 100, "area_Å²": {"r²SCAN": 3.65, "LDA": 3.59, "PBE0": 3.65, "ωB97M-V": 3.67, "MP2": 3.64, "CCSD(T)": 3.68, "ZBL": 4.35, "Kr–C": 4.25, "Molière": 4.81}, "formulas'_errors_in_%_of_r²SCAN's_area": {"ZBL": 19.2, "Kr–C": 16.5, "Molière": 31.9}, "nuclear_stopping": {"Sc on Tc": {"energy_in_the_laboratory_eV": 146, "eV_Å²": {"r²SCAN": 230.0, "ZBL": 274.0}}, "Tc on Sc": {"energy_in_the_laboratory_eV": 318, "eV_Å²": {"r²SCAN": 500.0, "ZBL": 596.0}}}}, {"energy_eV": 300, "area_Å²": {"r²SCAN": 2.37, "LDA": 2.35, "PBE0": 2.37, "ωB97M-V": 2.37, "MP2": 2.36, "CCSD(T)": 2.38, "ZBL": 2.57, "Kr–C": 2.54, "Molière": 2.98}, "formulas'_errors_in_%_of_r²SCAN's_area": {"ZBL": 8.5, "Kr–C": 7.4, "Molière": 25.8}, "nuclear_stopping": {"Sc on Tc": {"energy_in_the_laboratory_eV": 438, "eV_Å²": {"r²SCAN": 447.0, "ZBL": 485.0}}, "Tc on Sc": {"energy_in_the_laboratory_eV": 953, "eV_Å²": {"r²SCAN": 973.0, "ZBL": 1060.0}}}}, {"energy_eV": 1000, "area_Å²": {"r²SCAN": 1.32, "LDA": 1.32, "PBE0": 1.32, "ωB97M-V": 1.32, "MP2": 1.32, "CCSD(T)": 1.32, "ZBL": 1.32, "Kr–C": 1.32, "Molière": 1.56}, "formulas'_errors_in_%_of_r²SCAN's_area": {"ZBL": -0.1, "Kr–C": -0.5, "Molière": 17.9}, "nuclear_stopping": {"Sc on Tc": {"energy_in_the_laboratory_eV": 1459, "eV_Å²": {"r²SCAN": 832.0, "ZBL": 832.0}}, "Tc on Sc": {"energy_in_the_laboratory_eV": 3178, "eV_Å²": {"r²SCAN": 1810.0, "ZBL": 1810.0}}}}, {"energy_eV": 3000, "area_Å²": {"r²SCAN": 0.661, "LDA": 0.659, "PBE0": 0.66, "ωB97M-V": 0.661, "ZBL": 0.654, "Kr–C": 0.654, "Molière": 0.745}, "formulas'_errors_in_%_of_r²SCAN's_area": {"ZBL": -1.0, "Kr–C": -1.0, "Molière": 12.8}, "nuclear_stopping": {"Sc on Tc": {"energy_in_the_laboratory_eV": 4378, "eV_Å²": {"r²SCAN": 1250.0, "ZBL": 1240.0}}, "Tc on Sc": {"energy_in_the_laboratory_eV": 9534, "eV_Å²": {"r²SCAN": 2720.0, "ZBL": 2690.0}}}}]}, "electronic_states": {"about": "In r²SCAN. The screening is the energy as a share of the bare nuclei's repulsion. The spin is the excess of electrons with one spin over those with the other, or 2S. Where S² is well over S(S + 1), the determinant mixes several spin states, and its spin needn't be the true ground state's. Other methods' spins are given where their lowest configuration's differs. A dipole is positive if the second atom's end is. The next configuration's energy is over the lowest's, and is given only where one that was run lies within 1 eV. It has to differ in its numbers of σ, π, δ or φ electrons, or of doubly filled orbitals.", "values": [{"distance_Å": 0.25, "screening": 0.181, "electrons": "26 σ, 26 π, 12 δ", "spin": 2, "S²": 2.04, "highest_filled_level_eV": -5.6, "dipole_D": 1.78, "next_configuration_eV": 0.94, "starts_tried": 12}, {"distance_Å": 0.3, "screening": 0.145, "electrons": "26 σ, 26 π, 12 δ", "spin": 2, "S²": 2.05, "highest_filled_level_eV": -5.49, "dipole_D": 1.1, "next_configuration_eV": 0.27, "starts_tried": 18}, {"distance_Å": 0.35, "screening": 0.114, "electrons": "27 σ, 26 π, 11 δ", "spin": 4, "S²": 6.01, "highest_filled_level_eV": -3.98, "dipole_D": -0.9, "next_configuration_eV": 0.09, "starts_tried": 28}, {"distance_Å": 0.4, "screening": 0.0906, "electrons": "27 σ, 27 π, 10 δ", "spin": 4, "S²": 6.01, "highest_filled_level_eV": -5.2, "dipole_D": -1.77, "spin_in_other_methods": {"LDA": 2, "PBE0": 2, "ωB97M-V": 2, "MP2": 2, "CCSD(T)": 2}, "next_configuration_eV": 0.11, "starts_tried": 23}, {"distance_Å": 0.45, "screening": 0.0732, "electrons": "28 σ, 28 π, 8 δ", "spin": 0, "S²": 0.0, "highest_filled_level_eV": -4.67, "dipole_D": -3.53, "next_configuration_eV": 0.3, "starts_tried": 11}, {"distance_Å": 0.5, "screening": 0.0598, "electrons": "28 σ, 28 π, 8 δ", "spin": 0, "S²": 0.0, "highest_filled_level_eV": -3.62, "dipole_D": -4.84, "starts_tried": 13}, {"distance_Å": 0.6, "screening": 0.041, "electrons": "28 σ, 28 π, 8 δ", "spin": 0, "S²": 0.0, "highest_filled_level_eV": -3.39, "dipole_D": -4.08, "starts_tried": 9}, {"distance_Å": 0.7, "screening": 0.0281, "electrons": "28 σ, 28 π, 8 δ", "spin": 0, "S²": 0.0, "highest_filled_level_eV": -3.2, "dipole_D": -2.83, "starts_tried": 8}, {"distance_Å": 0.8, "screening": 0.0185, "electrons": "28 σ, 28 π, 8 δ", "spin": 0, "S²": 0.0, "highest_filled_level_eV": -3.7, "dipole_D": -1.6, "spin_in_other_methods": {"Hartree–Fock": 2}, "starts_tried": 6}, {"distance_Å": 0.9, "screening": 0.0121, "electrons": "28 σ, 28 π, 8 δ", "spin": 0, "S²": 0.0, "highest_filled_level_eV": -4.71, "dipole_D": 0.45, "starts_tried": 6}, {"distance_Å": 1.0, "screening": 0.00793, "electrons": "28 σ, 28 π, 8 δ", "spin": 0, "S²": 0.0, "highest_filled_level_eV": -5.75, "dipole_D": 1.27, "starts_tried": 5}, {"distance_Å": 1.1, "screening": 0.00518, "electrons": "28 σ, 28 π, 8 δ", "spin": 0, "S²": 0.0, "highest_filled_level_eV": -5.49, "dipole_D": 1.04, "starts_tried": 5}, {"distance_Å": 1.2, "screening": 0.00328, "electrons": "28 σ, 28 π, 8 δ", "spin": 0, "S²": 0.0, "highest_filled_level_eV": -4.34, "dipole_D": 0.41, "starts_tried": 11}, {"distance_Å": 1.3, "screening": 0.00195, "electrons": "28 σ, 28 π, 8 δ", "spin": 0, "S²": 0.0, "highest_filled_level_eV": -3.53, "dipole_D": -0.32, "starts_tried": 15}, {"distance_Å": 1.4, "screening": 0.00104, "electrons": "28 σ, 28 π, 8 δ", "spin": 0, "S²": 0.0, "highest_filled_level_eV": -3.0, "dipole_D": -1.01, "spin_in_other_methods": {"Hartree–Fock": 2}, "starts_tried": 15}, {"distance_Å": 1.5, "screening": 0.000432, "electrons": "28 σ, 28 π, 8 δ", "spin": 0, "S²": 0.0, "highest_filled_level_eV": -2.66, "dipole_D": -1.62, "spin_in_other_methods": {"Hartree–Fock": 2}, "next_configuration_eV": 0.5, "starts_tried": 17}, {"distance_Å": 1.6, "screening": 5.81e-05, "electrons": "29 σ, 28 π, 7 δ", "spin": 2, "S²": 2.01, "highest_filled_level_eV": -3.3, "dipole_D": -2.86, "spin_in_other_methods": {"LDA": 0, "ωB97M-V": 0, "MP2": 0, "CCSD(T)": 0}, "next_configuration_eV": 0.05, "starts_tried": 19}, {"distance_Å": 1.8, "screening": -0.000338, "electrons": "29 σ, 28 π, 7 δ", "spin": 2, "S²": 2.02, "highest_filled_level_eV": -3.53, "dipole_D": -2.51, "spin_in_other_methods": {"MP2": 0}, "next_configuration_eV": 0.44, "starts_tried": 17}, {"distance_Å": 2.0, "screening": -0.000479, "electrons": "30 σ, 28 π, 6 δ", "spin": 2, "S²": 2.33, "highest_filled_level_eV": -3.87, "dipole_D": -1.89, "spin_in_other_methods": {"Hartree–Fock": 4, "MP2": 0}, "next_configuration_eV": 0.51, "starts_tried": 16}]}, "convergence_with_the_basis": [{"distance_Å": 0.4, "r²SCAN_eV": {"double_zeta": 2968.9, "triple_zeta": 2944.4, "quadruple_zeta": 2941.5}, "triple_over_quadruple_in_%": 0.1}, {"distance_Å": 0.8, "r²SCAN_eV": {"double_zeta": 305.0, "triple_zeta": 300.1, "quadruple_zeta": 299.0}, "triple_over_quadruple_in_%": 0.3}, {"distance_Å": 1.2, "r²SCAN_eV": {"double_zeta": 37.48, "triple_zeta": 35.55, "quadruple_zeta": 35.28}, "triple_over_quadruple_in_%": 0.8}, {"distance_Å": 1.5, "r²SCAN_eV": {"double_zeta": 4.41, "triple_zeta": 3.741, "quadruple_zeta": 3.687}, "triple_over_quadruple_in_%": 1.4}], "against_VASP": {"about": "How close VASP's PAW files can come. These are other runs than those above: r²SCAN without spin and with Fermi smearing of 0.3 eV, for the pair and its atoms, so that both codes treat spin and occupations alike. The values are free energies. VASP had its PBE-made files, a cubic box of 11 Å and the stated cutoff. Its error is against PySCF with all electrons, and includes those of its frozen cores, its overlapping spheres, its cutoff and its box, and that of PySCF's basis. The box's reached 3.5% in tests with Cs, at 3 eV. VASP's error is given as a percentage only where the all-electron repulsion is over 3 eV. A null is a run that didn't converge or finish, as VASP's may not where its spheres overlap far.", "values": [{"distance_Å": 0.9, "all_electrons_eV": 171.8, "VASP_eV": {"Sc and Tc at 400 eV": 5.077, "Sc_sv and Tc_pv at 400 eV": 242.7, "Sc_sv_GW and Tc_sv_GW at 900 eV": 193.7}, "error_in_%": {"Sc and Tc at 400 eV": -97.0, "Sc_sv and Tc_pv at 400 eV": 41.3, "Sc_sv_GW and Tc_sv_GW at 900 eV": 12.8}}, {"distance_Å": 1.0, "all_electrons_eV": 100.6, "VASP_eV": {"Sc and Tc at 400 eV": 0.746, "Sc_sv and Tc_pv at 400 eV": 144.7, "Sc_sv_GW and Tc_sv_GW at 900 eV": 111.9}, "error_in_%": {"Sc and Tc at 400 eV": -99.3, "Sc_sv and Tc_pv at 400 eV": 43.9, "Sc_sv_GW and Tc_sv_GW at 900 eV": 11.2}}, {"distance_Å": 1.1, "all_electrons_eV": 58.66, "VASP_eV": {"Sc and Tc at 400 eV": -2.342, "Sc_sv and Tc_pv at 400 eV": 81.89, "Sc_sv_GW and Tc_sv_GW at 900 eV": 63.5}, "error_in_%": {"Sc and Tc at 400 eV": -104.0, "Sc_sv and Tc_pv at 400 eV": 39.6, "Sc_sv_GW and Tc_sv_GW at 900 eV": 8.3}}, {"distance_Å": 1.2, "all_electrons_eV": 33.02, "VASP_eV": {"Sc and Tc at 400 eV": -4.481, "Sc_sv and Tc_pv at 400 eV": 44.48, "Sc_sv_GW and Tc_sv_GW at 900 eV": 34.96}, "error_in_%": {"Sc and Tc at 400 eV": -113.6, "Sc_sv and Tc_pv at 400 eV": 34.7, "Sc_sv_GW and Tc_sv_GW at 900 eV": 5.9}}, {"distance_Å": 1.3, "all_electrons_eV": 16.97, "VASP_eV": {"Sc and Tc at 400 eV": -5.919, "Sc_sv and Tc_pv at 400 eV": 22.69, "Sc_sv_GW and Tc_sv_GW at 900 eV": 17.7}, "error_in_%": {"Sc and Tc at 400 eV": -134.9, "Sc_sv and Tc_pv at 400 eV": 33.7, "Sc_sv_GW and Tc_sv_GW at 900 eV": 4.3}}, {"distance_Å": 1.4, "all_electrons_eV": 6.987, "VASP_eV": {"Sc and Tc at 400 eV": -6.811, "Sc_sv and Tc_pv at 400 eV": 10.06, "Sc_sv_GW and Tc_sv_GW at 900 eV": 7.187}, "error_in_%": {"Sc and Tc at 400 eV": -197.5, "Sc_sv and Tc_pv at 400 eV": 44.0, "Sc_sv_GW and Tc_sv_GW at 900 eV": 2.9}}, {"distance_Å": 1.5, "all_electrons_eV": 0.978, "VASP_eV": {"Sc and Tc at 400 eV": -7.248, "Sc_sv and Tc_pv at 400 eV": 2.794, "Sc_sv_GW and Tc_sv_GW at 900 eV": 0.988}}, {"distance_Å": 1.6, "all_electrons_eV": -2.441, "VASP_eV": {"Sc and Tc at 400 eV": -7.322, "Sc_sv and Tc_pv at 400 eV": -1.279, "Sc_sv_GW and Tc_sv_GW at 900 eV": -2.466}}, {"distance_Å": 1.8, "all_electrons_eV": -5.068, "VASP_eV": {"Sc and Tc at 400 eV": -6.841, "Sc_sv and Tc_pv at 400 eV": -4.561, "Sc_sv_GW and Tc_sv_GW at 900 eV": -5.073}}, {"distance_Å": 2.0, "all_electrons_eV": -5.417, "VASP_eV": {"Sc and Tc at 400 eV": -6.132, "Sc_sv and Tc_pv at 400 eV": -5.233, "Sc_sv_GW and Tc_sv_GW at 900 eV": -5.411}}, {"distance_Å": 2.2, "all_electrons_eV": -5.076, "VASP_eV": {"Sc and Tc at 400 eV": -5.388, "Sc_sv and Tc_pv at 400 eV": -5.008, "Sc_sv_GW and Tc_sv_GW at 900 eV": -5.064}}]}, "notes_on_the_results": {"doubts": ["r²SCAN's lowest free Tc atom has a hybrid of s and dz², where Hartree–Fock's and CCSD(T)'s is d⁵s². So their curves end in unlike atoms, and r²SCAN's last few eV are less sure, as are the formulas' errors against them.", "At 1.8 Å a coupled-cluster amplitude is over 0.25, so one determinant describes the pair poorly, and MP2 and CCSD(T) are less sure there.", "At 1.3, 1.4, 1.5, 1.6, 1.8 Å MP2 is over 1.5 eV and over 10% from CCSD(T), so its second order isn't enough there."]}, "run_times": ["a free atom's levels in PySCF, in r²SCAN and then Hartree–Fock, to choose its frozen core, 2 runs (1 atoms): 6 to 15 s each on 16 vCPUs (AMD EPYC).", "all-electron runs of a free atom in PySCF: a search of its configurations in r²SCAN, and then LDA, PBE0, ωB97M-V, Hartree–Fock, MP2 and CCSD(T), 2 runs (1 atoms): 42 to 303 s each on 16 vCPUs (AMD EPYC).", "all-electron runs of the pair at each distance in PySCF: a search of its configurations in r²SCAN, and then LDA, PBE0, ωB97M-V, Hartree–Fock, MP2 and CCSD(T) (2 atoms): 3,853 s on 32 vCPUs (AMD EPYC).", "a search of the pair's configurations, in all-electron Hartree–Fock in PySCF (2 atoms): 2,083 s on 16 vCPUs (AMD EPYC).", "all-electron runs of a free atom in PySCF, from each high-spin filling of its s and d orbitals: r²SCAN, LDA, PBE0, ωB97M-V, Hartree–Fock, MP2 and CCSD(T), 2 runs (1 atoms): 57 to 911 s each on 16 vCPUs (AMD EPYC).", "all-electron runs of the pair in PySCF, in each method, from its free atoms' Hartree–Fock orbitals (2 atoms): 2,423 s on 16 vCPUs (AMD EPYC).", "all-electron r²SCAN single points without spin in PySCF, of the pair and its atoms (2 atoms): 180 s on 16 vCPUs (AMD EPYC)."]}